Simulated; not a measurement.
{"formula": "Hf4ZrRu5", "space_group": "P4/mmm", "property": "electric field gradients and quadrupole couplings", "method": {"name": "r²SCAN", "program": "dft", "known_error": "In our tests on 74 crystals, 83 quadrupole couplings of various elements lay typically 10% from the measured ones, and within 25% four times in five, though small ones can be far off."}, "notes": ["Spin–orbit coupling is left out, which can move the gradients at and beside Hf. In our tests it moved some heavy elements' by next to nothing, and Bi's in Bi₂Se₃ by over half."], "caution": "Some of these results are doubtful; see the notes after them.", "values": {"sites": null}, "structure": {"cell": {"a": 3.236, "c": 16.178}, "sites": [["Hf", "2g", 0, 0, 0.2007], ["Hf", "2g", 0, 0, 0.4002], ["Zr", "1a", 0, 0, 0], ["Ru", "1d", 0.5, 0.5, 0.5], ["Ru", "2h", 0.5, 0.5, 0.1016], ["Ru", "2h", 0.5, 0.5, 0.3008]], "relaxed_in": "r²SCAN", "starting_structure": "a calculated one from the Alexandria database"}, "ground_state": {"method": "r²SCAN", "program": "dft", "energy_above_hull_meV_per_atom": 1, "magnetic_order": "none"}, "notes_on_the_results": {"notes": ["The gradients are for atoms at rest. Vzz is the tensor's principal value of largest size, in 10²¹ V/m², and η its asymmetry. C_Q is the size of eQVzz/h, for ¹⁷⁷Hf, which has spin 7/2 and Q = +3370 mb (Stone, IAEA, INDC(NDS)-0833, 2021). A site's number counts its element's sites in the structure's order. None is given as a value, since a gradient at Hf didn't settle.", "The gradient at Hf1 didn't settle, since its Vzz of about −0.29 changes by 0.08 on a coarser mesh of k-points.", "At Hf2, Vzz = −0.129 along c and η = 0, so ¹⁷⁷Hf has C_Q = 10.5 MHz and its highest NQR line at 2.24 MHz. A coarser mesh of k-points changes it by 15%.", "Vzz at other sites: Zr +0.01, Ru1 −0.33, Ru2 +0.28, Ru3 −0.27. Vzz at Zr is unsure, since it changes much with the k-points.", "At another element's site that isn't called unsure, a coarser mesh of k-points may change the gradient by up to a quarter, or by 0.04 × 10²¹ V/m² where it is small."]}, "run_times": {"this_property": ["r²SCAN single point with electric field gradients, 2 runs (10 atoms): 14 s (1,176 k-points) and 26 s (2,352 k-points) on 16 vCPUs (AMD EPYC)."]}}